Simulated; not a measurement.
{"formula": "Rh2In5", "space_group": "C2/m", "property": "Bader charges", "method": {"name": "r²SCAN, with Bader's analysis of the density", "program": "our DFT code", "known_error": "In our tests on over 100 crystals, our DFT code's and VASP's mean charges of an element differed by 0.01 e in the median, and by about 0.3 e at most, in perchlorates, where our DFT code's match a calculation with all the electrons."}, "notes": ["Sites are numbered by element in the order of the structure's list, and are given only where an element's atoms differ by 0.05 e or more.", "A Bader charge is not an oxidation state: in a salt it's usually smaller, and in an alloy it also counts how the atoms share the space.", "Our own script averages the atoms' charges, and gives any maximum of the density on a bond between two like atoms of a non-metal or metalloid to those atoms.", "Electrons between the atoms, as in an electride, count as an atom's unless the density has a maximum there."], "caution": "The crystal's structure or ground state is in some doubt; see the notes after the results.", "values": {"mean_charges_e": {"Rh": -0.93, "In": 0.37}, "charges_of_unlike_sites_e": {"In1": 0.47, "In2": 0.34, "In3": 0.36}, "mean_basin_volumes_Å3": {"Rh": 20.5, "In": 20.3}}, "structure": {"cell": {"a": 9.608, "b": 4.102, "c": 7.928, "beta": 114.33}, "sites": [["Rh", "4i", 0.3479, 0, 0.7886], ["In", "2a", 0, 0, 0], ["In", "4i", 0.1235, 0, 0.4349], ["In", "4i", 0.3511, 0, 0.182]], "relaxed_in": "r²SCAN", "starting_structure": "a calculated one from the Alexandria database"}, "ground_state": {"method": "r²SCAN", "program": "our DFT code", "energy_above_hull_meV_per_atom": 57, "magnetic_order": "none"}, "notes_on_the_results": {"notes": ["The remaining notes are on the crystal's structure and ground state.", "Learned potentials relaxed some other structures of this formula and put them higher, and DFT didn't calculate them, so one may still be lower."]}, "run_times": {"this_property": ["Our DFT code, r²SCAN single point with Bader charges (7 atoms, 675 k-points): 9 s on 16 vCPUs (Intel Xeon)."]}}